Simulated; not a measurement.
{"material": "amorphous SiO₂/largely crystalline HfO₂ with an oxide layer of 75% Tc and 25% Te", "family": "dipole layers between amorphous silica and largely crystalline hafnia", "design": {"dopant": "Te", "codopant": "Tc", "share": 75}, "added_cations_1e14_per_cm2": {"Tc": 5.44, "Te": 1.81}, "method": "Learned potentials made this structure. NEP89 quenched the two films, and PET-MAD relaxed them, and then, with every mass set to 25 u, melted the middle of the stack at 5000 K, held it at 3200 K for 4.5 ps, cooled it to 1400 K in 9 ps and then to 100 K, and relaxed it. r²SCAN at 500 eV (PAW, Γ point, dipole correction) then relaxed it for up to 12 steps, towards 0.12 eV/Å. Atoms tagged 0 stayed where the potentials put them, and those tagged 2 moved as one body. The undoped stacks' and crystalline oxides' values were calculated beforehand in the DFT code, with the same PAW files. A threshold shift is the vacuum step of a blank, which is the same stack with a layer of HfO₂, less this stack's. In trials with Tc alone, no chain of bonds joined the silica to the hafnia in 8 of 11 cells. The shift of such a cell is that of two separate faces with the oxide between them, and not of a bonded gate stack.", "check_against_measurements": "This method missed its check: for six elements, differences between mean shifts were 0.32 V off, where 0.25 was allowed and predicting no change gives 0.44. That supports a large change's direction, and not its size. The other quantities are unchecked. No measured shift was compared for Tc. No measured shift was compared for Te.", "limits": "There is no silicon channel, gate metal or fixed charge, and the layer was put at the interface by hand. The potentials have no explicit long-range electrostatics. PET-MAD's energies favour large dipoles more than r²SCAN's do, so it probably exaggerates differences between layers. The slab's free faces can set its gap. The melt's height is fixed by an assumed volume for each oxide, which the added thickness mostly repeats.", "note": "This is one small glass. Its step scatters from glass to glass by 0.6 to 1.2 V, depending on the layer, so only the mean of many is a prediction. A state's shares are as the DFT code divides it among the atoms, and another division would give other shares.", "zero_of_the_shifts": "The blank only adds HfO₂ to HfO₂, which should shift nothing, yet its vacuum step lies 0.26 ± 0.05 V from that of the stack with no layer, for an unknown cause. So the zero of these shifts is unsure by about that much, and those from the blank were mostly more negative than the measured ones.", "r2SCAN": {"vacuum_step_hafnia_less_silica_eV": -0.796, "slab_gap_eV": 1.858, "highest_filled_state_shares": {"O": 0.94, "Si": 0.0, "Hf": 0.05, "Tc": 0.0, "Te": 0.0}, "lowest_empty_state_shares": {"O": 0.48, "Si": 0.0, "Hf": 0.02, "Tc": 0.49, "Te": 0.01}, "threshold_shift_V": -0.621, "largest_force_left_eV_per_angstrom": 1.314, "dopants": {"Tc": {"effective_coordination_number": 3.88, "oxygen_bond_angstrom": 1.71, "share_of_its_oxygens_on_Si": 0.04, "share_of_its_oxygens_on_Hf": 0.33}, "Te": {"effective_coordination_number": 3.55, "oxygen_bond_angstrom": 1.951, "share_of_its_oxygens_on_Si": 0.5, "share_of_its_oxygens_on_Hf": 0.0}}, "Si_O_Si_bridges": 46, "oxygens_on_one_Si": 4, "O_O_bonds": 0}, "structure_from_the_learned_potentials": {"cell_angstrom": [10.5, 10.5, 32.0], "elements": "O O O O O O Si O O O O O Si Si O O Si O O Si O O Si Si O O O Si O Si Si O O O O O Si O O O Si O O Si Si Si O Si Si Si Si Si O O Si Si O O O O O Si O O Si O O O O O O O Hf O Hf Hf O Hf Hf Hf O Hf O O O O O O O Hf Hf O Hf Hf O O O O Hf O O O Hf O O O O Hf O O O O O Hf O O O Hf Hf Hf O Hf O O O Hf Hf O O O O O O O O O O Hf Hf O O O Hf O O O Tc Tc O Te O O O O O Tc Tc Tc O O O O O O O O O O O O Tc O Te O O O O", "tags": "110111010000111101000011111101010110011010100010111110011111100110000001211121212222122121212111212211212112111221112111122221221122122221211122111111111111111111111111111111111", "positions_angstrom": [[8.589, 4.485, 10.8], [2.687, 0.094, 12.675], [5.738, 10.232, 6.324], [4.243, 6.882, 13.138], [2.617, 4.703, 13.033], [4.375, 0.821, 10.757], [6.43, 6.566, 7.552], [9.6, 6.881, 11.267], [1.25, 0.537, 7.437], [0.655, 1.933, 5.317], [3.642, 8.702, 6.762], [6.142, 5.999, 9.074], [5.897, 2.928, 12.964], [5.0, 6.606, 10.061], [10.06, 1.329, 9.122], [4.982, 9.569, 12.714], [0.728, 7.141, 7.953], [2.294, 1.94, 9.411], [9.621, 7.134, 5.407], [8.644, 1.46, 8.292], [10.139, 5.967, 7.711], [3.02, 0.403, 5.644], [4.057, 5.346, 12.595], [10.311, 1.852, 12.31], [6.576, 7.937, 13.665], [8.907, 2.03, 11.559], [1.235, 8.351, 11.896], [1.217, 4.521, 12.237], [0.461, 9.756, 5.212], [5.331, 8.012, 12.651], [0.999, 1.764, 8.474], [4.286, 5.455, 10.97], [2.16, 6.698, 7.301], [0.943, 7.56, 9.47], [6.494, 2.963, 11.462], [4.944, 6.432, 6.838], [1.363, 0.512, 5.821], [7.764, 2.484, 9.207], [9.064, 4.289, 15.3], [7.773, 0.113, 8.065], [3.276, 0.636, 9.591], [8.379, 9.39, 5.895], [7.131, 2.714, 14.025], [7.14, 9.61, 6.952], [4.124, 10.233, 6.702], [3.674, 7.267, 7.473], [4.855, 1.704, 13.125], [10.28, 2.947, 6.302], [0.68, 7.126, 10.967], [7.716, 6.908, 14.067], [1.595, 9.929, 11.668], [7.927, 2.999, 10.725], [8.758, 1.922, 18.795], [0.056, 8.493, 7.358], [9.87, 8.713, 5.905], [4.24, 0.439, 12.342], [0.286, 0.345, 11.954], [1.391, 5.658, 11.074], [5.162, 4.34, 13.211], [4.936, 4.765, 15.885], [10.284, 4.948, 12.892], [9.252, 5.818, 6.354], [8.962, 2.128, 6.84], [5.676, 7.657, 11.101], [9.061, 5.512, 11.951], [9.746, 4.379, 5.711], [3.961, 7.389, 9.068], [6.796, 8.162, 7.616], [7.65, 5.815, 6.76], [4.055, 0.388, 8.195], [0.745, 3.134, 7.617], [2.225, 10.011, 10.157], [5.112, 6.609, 25.258], [0.26, 4.25, 21.329], [6.743, 2.905, 22.601], [8.615, 5.718, 21.251], [5.111, 2.725, 26.732], [6.833, 8.288, 22.528], [3.361, 4.021, 26.362], [10.213, 2.864, 22.704], [1.612, 2.726, 26.734], [6.862, 9.272, 26.359], [10.362, 0.242, 24.973], [6.861, 2.772, 24.777], [0.964, 2.944, 11.879], [5.114, 7.978, 26.729], [5.111, 10.418, 26.784], [8.456, 4.135, 22.538], [3.359, 2.771, 24.777], [10.397, 8.274, 22.7], [3.361, 9.272, 26.359], [10.398, 6.89, 21.098], [6.859, 4.021, 26.362], [10.148, 3.012, 19.508], [10.058, 1.708, 21.085], [0.067, 3.651, 17.453], [3.361, 0.244, 24.97], [7.295, 9.331, 20.907], [8.609, 6.608, 25.26], [10.365, 8.022, 24.773], [1.649, 9.217, 22.734], [5.112, 4.148, 23.085], [10.362, 9.269, 26.36], [1.618, 2.092, 23.07], [3.362, 5.494, 24.972], [2.759, 3.493, 17.019], [5.145, 1.621, 23.141], [1.611, 6.608, 25.257], [7.388, 6.323, 15.533], [1.436, 1.934, 19.11], [3.422, 6.931, 21.084], [8.612, 7.977, 26.73], [8.611, 10.418, 26.788], [4.989, 5.507, 21.621], [8.54, 1.617, 23.146], [9.22, 9.624, 18.295], [10.362, 2.769, 24.78], [6.995, 2.813, 19.233], [8.51, 0.265, 21.463], [3.528, 2.748, 22.701], [7.277, 3.682, 17.108], [5.112, 1.358, 25.259], [3.362, 8.021, 24.775], [1.611, 5.167, 26.785], [5.111, 5.168, 26.786], [1.694, 5.798, 21.22], [1.611, 1.358, 25.261], [8.613, 2.727, 26.734], [8.58, 4.341, 19.645], [6.774, 6.58, 21.273], [8.608, 5.167, 26.788], [6.86, 5.494, 24.972], [1.572, 6.615, 23.083], [6.865, 8.022, 24.774], [1.611, 7.976, 26.728], [6.864, 0.246, 24.971], [1.612, 10.417, 26.787], [3.418, 8.29, 22.684], [10.36, 4.022, 26.363], [6.445, 6.009, 17.934], [3.12, 4.382, 21.533], [8.677, 6.864, 23.047], [8.613, 1.359, 25.262], [10.359, 5.494, 24.974], [7.37, 10.318, 15.966], [5.047, 6.822, 23.166], [9.815, 8.432, 19.309], [5.926, 0.028, 16.855], [5.034, 3.605, 18.516], [8.267, 5.284, 16.902], [9.966, 2.069, 13.904], [1.39, 5.753, 16.25], [6.19, 4.011, 20.828], [7.111, 1.698, 20.966], [4.806, 0.656, 15.76], [2.786, 0.92, 19.584], [10.298, 8.475, 15.204], [1.567, 4.598, 17.444], [3.629, 5.932, 17.971], [8.696, 9.45, 23.006], [6.265, 1.182, 18.19], [10.071, 9.427, 20.82], [8.679, 7.112, 19.285], [3.696, 0.661, 18.206], [0.83, 7.976, 18.74], [5.416, 9.017, 17.412], [2.31, 9.915, 20.154], [9.142, 7.725, 13.992], [9.874, 7.656, 16.628], [10.117, 10.135, 15.386], [5.018, 5.044, 17.53], [1.388, 8.154, 14.8], [8.596, 2.451, 15.203], [1.448, 5.088, 19.155], [3.708, 1.729, 20.828], [5.064, 9.286, 22.531], [7.804, 5.771, 12.924]]}, "structure_after_r2SCAN": {"cell_angstrom": [10.5, 10.5, 32.0], "elements": "O O O O O O Si O O O O O Si Si O O Si O O Si O O Si Si O O O Si O Si Si O O O O O Si O O O Si O O Si Si Si O Si Si Si Si Si O O Si Si O O O O O Si O O Si O O O O O O O Hf O Hf Hf O Hf Hf Hf O Hf O O O O O O O Hf Hf O Hf Hf O O O O Hf O O O Hf O O O O Hf O O O O O Hf O O O Hf Hf Hf O Hf O O O Hf Hf O O O O O O O O O O Hf Hf O O O Hf O O O Tc Tc O Te O O O O O Tc Tc Tc O O O O O O O O O O O O Tc O Te O O O O", "tags": "110111010000111101000011111101010110011010100010111110011111100110000001211121212222122121212111212211212112111221112111122221221122122221211122111111111111111111111111111111111", "positions_angstrom": [[8.615, 4.445, 10.814], [2.718, 0.048, 12.672], [5.738, 10.232, 6.324], [4.195, 6.828, 13.137], [2.601, 4.646, 13.012], [4.39, 0.8, 10.773], [6.43, 6.566, 7.552], [9.612, 6.866, 11.289], [1.25, 0.537, 7.437], [0.655, 1.933, 5.317], [3.642, 8.702, 6.762], [6.142, 5.999, 9.074], [5.921, 2.904, 12.977], [4.994, 6.586, 10.071], [10.061, 1.322, 9.111], [5.017, 9.521, 12.739], [0.728, 7.141, 7.953], [2.292, 1.919, 9.419], [9.621, 7.134, 5.407], [8.644, 1.46, 8.292], [10.139, 5.967, 7.711], [3.02, 0.403, 5.644], [4.037, 5.292, 12.586], [10.283, 1.776, 12.333], [6.505, 7.806, 13.788], [8.897, 1.965, 11.538], [1.275, 8.31, 11.893], [1.188, 4.467, 12.245], [0.461, 9.756, 5.212], [5.31, 7.946, 12.701], [0.999, 1.764, 8.474], [4.28, 5.416, 10.96], [2.16, 6.698, 7.301], [0.938, 7.533, 9.475], [6.488, 2.958, 11.462], [4.944, 6.432, 6.838], [1.363, 0.512, 5.821], [7.762, 2.476, 9.209], [9.294, 3.923, 15.518], [7.773, 0.113, 8.065], [3.288, 0.623, 9.602], [8.379, 9.39, 5.895], [7.205, 2.774, 13.975], [7.14, 9.61, 6.952], [4.124, 10.233, 6.702], [3.674, 7.267, 7.473], [4.93, 1.63, 13.166], [10.28, 2.947, 6.302], [0.691, 7.091, 10.975], [7.693, 6.805, 14.136], [1.621, 9.891, 11.661], [7.93, 2.968, 10.736], [7.983, 0.661, 19.501], [0.056, 8.493, 7.358], [9.87, 8.713, 5.905], [4.272, 0.394, 12.355], [0.307, 0.295, 11.922], [1.358, 5.601, 11.073], [5.138, 4.296, 13.242], [4.516, 3.861, 16.412], [10.273, 4.929, 12.927], [9.252, 5.818, 6.354], [8.962, 2.128, 6.84], [5.676, 7.602, 11.147], [9.071, 5.488, 11.956], [9.746, 4.379, 5.711], [3.961, 7.389, 9.068], [6.796, 8.162, 7.616], [7.65, 5.815, 6.76], [4.055, 0.388, 8.195], [0.745, 3.134, 7.617], [2.258, 9.978, 10.154], [4.363, 5.234, 26.186], [-0.321, 2.748, 22.111], [6.016, 1.532, 23.539], [7.807, 4.35, 22.189], [4.362, 1.35, 27.66], [6.029, 6.93, 23.482], [2.612, 2.646, 27.29], [9.501, 1.444, 23.554], [0.863, 1.351, 27.662], [6.114, 7.897, 27.287], [9.613, -1.133, 25.901], [6.112, 1.396, 25.705], [0.915, 2.898, 11.899], [4.365, 6.602, 27.657], [4.362, 9.043, 27.712], [7.786, 2.734, 23.454], [2.61, 1.396, 25.705], [9.624, 6.866, 23.613], [2.612, 7.897, 27.287], [9.625, 5.447, 22.015], [6.11, 2.646, 27.29], [9.429, 1.582, 20.31], [9.285, 0.292, 21.913], [-0.398, 2.806, 18.61], [2.612, -1.132, 25.898], [6.471, 7.988, 21.845], [7.86, 5.233, 26.188], [9.616, 6.647, 25.701], [0.857, 7.835, 23.59], [4.39, 2.758, 24.042], [9.613, 7.894, 27.288], [0.878, 0.68, 23.995], [2.614, 4.119, 25.9], [2.395, 2.6, 18.185], [4.42, 0.244, 24.036], [0.862, 5.232, 26.185], [7.481, 6.027, 15.524], [0.74, 0.542, 19.803], [2.686, 5.565, 22.095], [7.863, 6.602, 27.658], [7.862, 9.043, 27.716], [4.221, 4.144, 22.61], [7.804, 0.225, 24.042], [8.125, 8.072, 19.092], [9.613, 1.394, 25.708], [6.335, 1.612, 20.208], [7.74, -1.127, 22.374], [2.784, 1.352, 23.624], [7.227, 3.231, 16.753], [4.364, -0.017, 26.187], [2.614, 6.646, 25.703], [0.862, 3.792, 27.713], [4.362, 3.792, 27.714], [0.95, 4.412, 22.202], [0.862, -0.017, 26.189], [7.864, 1.352, 27.662], [7.914, 2.926, 20.643], [5.982, 5.25, 22.229], [7.859, 3.792, 27.716], [6.111, 4.119, 25.9], [0.809, 5.253, 24.036], [6.116, 6.647, 25.702], [0.862, 6.601, 27.656], [6.115, -1.129, 25.899], [0.863, 9.042, 27.715], [2.644, 6.923, 23.639], [9.611, 2.646, 27.291], [6.291, 5.499, 17.794], [2.396, 3.003, 22.513], [7.914, 5.475, 23.98], [7.864, -0.016, 26.19], [9.61, 4.119, 25.902], [6.575, 10.78, 16.189], [4.315, 5.471, 24.124], [8.823, 6.995, 20.167], [5.224, -0.206, 17.125], [5.296, 3.2, 19.131], [8.161, 4.846, 16.875], [9.917, 1.893, 13.91], [1.022, 4.805, 17.274], [5.485, 2.7, 21.805], [6.401, 0.378, 21.832], [3.835, 0.227, 16.309], [2.036, -0.495, 20.395], [10.377, 8.094, 15.442], [1.143, 3.677, 18.502], [3.6, 5.3, 18.504], [7.94, 8.067, 23.907], [5.307, 0.584, 18.738], [9.224, 8.001, 21.634], [7.746, 5.646, 20.269], [3.082, -0.868, 19.145], [-0.253, 6.482, 19.443], [5.257, 8.605, 17.274], [1.404, 8.558, 20.962], [9.072, 7.703, 14.211], [9.969, 7.219, 16.822], [10.437, 9.743, 15.801], [4.911, 4.419, 17.922], [1.37, 7.572, 14.877], [8.49, 2.207, 15.249], [1.342, 4.356, 20.096], [2.855, 0.328, 21.715], [4.281, 7.927, 23.485], [7.807, 5.776, 12.905]]}, "run_times": ["melt and quench of 2 cells with the learned potential PET-MAD, 64 runs (177 atoms): 2,347 to 5,969 s each on 4 vCPUs (AMD EPYC, Intel Xeon).", "r²SCAN relaxation, 125 runs (177 atoms): 145 to 1,381 s each on 16 vCPUs (AMD EPYC, Intel Xeon).", "HSE06 single point, 3 runs (177 atoms): 746 to 1,164 s each on 16 vCPUs (AMD EPYC)."]}